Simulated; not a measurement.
{"material": "AlN with Sc on 41.7% of the cation sites, stress-free", "wanted": "its permittivity, stiffness and piezoelectric constants", "series": ["AlN with n Sc on cation sites, in a cell of 48 formula units, stress-free: the number n changes", "AlN with 20 X on cation sites, in a cell of 48 formula units, stress-free: the element X changes", "AlN with 20 Sc on cation sites, in a cell of 48 formula units, stress-free: the dopants' arrangement changes"], "method": "Plane-wave PAW DFT in our DFT code, at 0 K, in a neutral periodic cell of 48 formula units, Al28Sc20N48, with a smooth cutoff centred at 570 eV (510 in HSE06). Structures were searched with the learned potential PET-MAD, and relaxed on the forces of r²SCAN+rVV10. The cations are in one fixed quasi-random arrangement. The cell's a and c are relaxed, and it keeps its hexagonal shape. Values in r²SCAN, PBEsol, LDA and HSE06 are each relaxed again in that functional, on its own lattice. Gaps are between the last filled and the first empty level on four k-points that include Γ, after a search for lower electronic states. Optical permittivities and Born charges are by perturbation theory, on k-points that our DFT code refines. The ions' harmonic response, the stiffness and the Berry phases are by finite differences on the k-point (¼, ¼, ¼), and in HSE06 on those four points.", "definitions": "Permittivities are relative and at fixed strain, stiffnesses are at fixed field, and piezoelectric constants are the proper ones. All are those of one domain, with no part from moving walls, hopping defects or a change of phase. Axis 3 is c, from a cation to the anion that it bonds along c, and the tensors are averaged about it. d33f = e33/C33 and e31f = e31 − e33·C13/C33 are a clamped film's, kt² = e33²/(e33² + ε₀·ε33·C33), and the sound speed is the longitudinal one at open circuit. The effective polar frequency is that at which one vibration with all the Born charges' strength would give the ions' part of the permittivity. The shifts are means along axis 3, for a field or a strain along it, and linearity is tested only there. Coordinations are Hoppe's effective ones.", "known_errors": ["Mean errors of r²SCAN+rVV10 against measurements at room temperature, with marks that were set beforehand: undoped wurtzites' stiffness, 5% on 15 values (mark 10%); undoped wurtzites' piezoelectric constants, 17% on 6 values (mark 20%); undoped wurtzites' static permittivity, 8% on 5 values (mark 15%); AlScN's stiffness, 5% on 14 values (mark 10%) and 8% on 6 changes with doping (mark 50%); AlScN's piezoelectric constants e, 10% on 11 values (mark 20%) and 22% on 2 changes with doping (mark 50%); AlScN's piezoelectric constants d, 13% on 7 values (mark 30%); d33 in wurtzite alloys other than AlScN, 57% on 4 values (mark 30%), which misses; their gain in d33, 37% on 6 changes with doping (mark 50%); AlN alloys' coupling, 36% on 7 values (mark 30%) and 65% on 2 changes with doping (mark 50%), which misses; AlN alloys' sound speed, 6% on 5 values (mark 7%) and 20% on 3 changes with doping (mark 50%); AlN alloys' static permittivity, 19% on 8 values (mark 20%); wurtzites' optical permittivity, 12% on 11 values (mark 10%) and 37% on 5 changes with doping (mark 50%), which misses.", "For AlN and its alloys alone, the sizes were off by these amounts: static permittivity −35 to +15% (9 values); constants e −13 to +24% (14 values); constants d −22 to +28% (9 values); coupling −4 to +94% (7 values); stiffness −16 to +14% (19 values); optical permittivity −6 to −3% (3 values).", "Most alloys' measured values are films' or resonators', and laboratories differ by up to about half, so that error may not all be the method's. Strained films, GaN's piezoelectric constants and hosts other than AlN, GaN and ZnO weren't checked against measurements.", "Against denser k-meshes, in three alloys, the semilocal permittivities, stiffnesses and e33 moved by 0.2% at most, and the shears' e by under 2%.", "In 8 polar cells VASP, along our DFT code's patterns of shifts, differed on average by 12.6% in the ions' part of ε33, 1.2% in e33 and 0.3% in C33.", "In 12 nitride alloys, the standard deviation between two or three quasi-random arrangements was 0 to 8% in e33, 1 to 12% in d33f and 0 to 5% in ε33."], "doubts": ["Some of these results are doubtful; see the notes after them."], "phases": {"wurtzite": {"static_permittivity_33": {"r²SCAN+rVV10": 14.07, "r²SCAN": 13.86, "PBEsol": 15.42, "LDA": 15.74, "HSE06": 13.82}, "static_permittivity_11": {"r²SCAN+rVV10": 9.77, "r²SCAN": 9.81, "PBEsol": 10.35, "LDA": 10.18, "HSE06": 9.54}, "optical_permittivity_33": {"r²SCAN+rVV10": 5.41, "r²SCAN": 5.38, "PBEsol": 5.96, "LDA": 5.94, "HSE06": 5.11}, "optical_permittivity_11": {"r²SCAN+rVV10": 5.14, "r²SCAN": 5.12, "PBEsol": 5.6, "LDA": 5.58, "HSE06": 4.87}, "e33_C_per_m2": {"r²SCAN+rVV10": 2.88, "r²SCAN": 2.69, "PBEsol": 3.17, "LDA": 3.52, "HSE06": 2.86}, "e31_C_per_m2": {"r²SCAN+rVV10": -0.79, "r²SCAN": -0.74, "PBEsol": -0.83, "LDA": -0.9, "HSE06": -0.77}, "e15_C_per_m2": {"r²SCAN+rVV10": -0.21, "r²SCAN": -0.2, "PBEsol": -0.2, "LDA": -0.2, "HSE06": -0.2}, "d33_pm_per_V": {"r²SCAN+rVV10": 41.0, "r²SCAN": 33.6, "PBEsol": 67.1, "LDA": 96.4, "HSE06": 39.9}, "d31_pm_per_V": {"r²SCAN+rVV10": -14.4, "r²SCAN": -11.9, "PBEsol": -23.0, "LDA": -32.5, "HSE06": -14.0}, "d15_pm_per_V": {"r²SCAN+rVV10": -2.0, "r²SCAN": -2.0, "PBEsol": -2.0, "LDA": -1.9, "HSE06": -1.9}, "d33f_pm_per_V": {"r²SCAN+rVV10": 17.15, "r²SCAN": 15.28, "PBEsol": 22.38, "LDA": 25.93, "HSE06": 16.97}, "e31f_C_per_m2": {"r²SCAN+rVV10": -3.18, "r²SCAN": -2.81, "PBEsol": -3.9, "LDA": -4.72, "HSE06": -3.12}, "thickness_coupling_kt2_percent": {"r²SCAN+rVV10": 28.4, "r²SCAN": 25.1, "PBEsol": 34.2, "LDA": 39.6, "HSE06": 28.4}, "C33_GPa": {"r²SCAN+rVV10": 168, "r²SCAN": 176, "PBEsol": 142, "LDA": 136, "HSE06": 169}, "C11_GPa": {"r²SCAN+rVV10": 298, "r²SCAN": 297, "PBEsol": 284, "LDA": 299, "HSE06": 301}, "C12_GPa": {"r²SCAN+rVV10": 153, "r²SCAN": 148, "PBEsol": 153, "LDA": 166, "HSE06": 151}, "C13_GPa": {"r²SCAN+rVV10": 139, "r²SCAN": 136, "PBEsol": 138, "LDA": 147, "HSE06": 139}, "C44_GPa": {"r²SCAN+rVV10": 103, "r²SCAN": 101, "PBEsol": 100, "LDA": 108, "HSE06": 105}, "sound_speed_along_c_km_per_s": {"r²SCAN+rVV10": 8.29, "r²SCAN": 8.32, "PBEsol": 7.93, "LDA": 7.99, "HSE06": 8.31}, "gap_eV": {"r²SCAN+rVV10": 3.56, "r²SCAN": 3.64, "PBEsol": 3.01, "LDA": 2.83, "HSE06": 4.48}, "lattice_constants_A": {"r²SCAN+rVV10": [3.308, 4.976], "r²SCAN": [3.307, 5.009], "PBEsol": [3.318, 4.93], "LDA": [3.302, 4.843], "HSE06": [3.308, 4.982]}, "what_explains_them_in_r²SCAN+rVV10": {"c_over_a": 1.504, "mean_u": 0.4005, "least_and_most_buckling_of_a_column_A": [0.32, 0.61], "volume_per_cation_site_A3": 23.58, "density_g_per_cm3": 3.414, "by_element": {"Al": {"coordination": 4.0, "bond_A": 1.912, "bader_charge_e": 2.49, "born_charge_11_33_e": [2.67, 2.81], "shift_against_N_pm_per_MV_per_cm": 0.29, "shift_against_N_pm_per_percent_of_strain": 1.14}, "Sc": {"coordination": 4.0, "bond_A": 2.076, "bader_charge_e": 1.88, "born_charge_11_33_e": [3.01, 3.23], "shift_against_N_pm_per_MV_per_cm": 0.47, "shift_against_N_pm_per_percent_of_strain": 2.35}, "N": {"coordination": 3.8, "bond_A": 1.963, "bader_charge_e": -2.24, "born_charge_11_33_e": [-2.81, -2.98]}}, "largest_shear_stress_that_the_held_shape_leaves_GPa": 0.7, "effective_polar_frequency_11_33_per_cm": [603, 467], "ions'_part_of_the_permittivity_33": {"linear": 8.66, "between fields of ±1 MV/cm": 8.64}, "with_the_ions_clamped": {"e33_C_per_m2": -0.5, "C33_GPa": 338}, "ions'_part_of_e33_C_per_m2": {"linear": 3.38, "between strains of ±0.5%": 3.39}}}}, "changes": {"from": "AlN, stress-free", "the wurtzite phase's static permittivity along c": {"r²SCAN+rVV10": 4.92, "r²SCAN": 4.69, "PBEsol": 5.63, "LDA": 6.21, "HSE06": 4.67, "methods_agree_on_the_sign": "yes"}, "the wurtzite phase's e33, in C/m²": {"r²SCAN+rVV10": 1.37, "r²SCAN": 1.23, "PBEsol": 1.58, "LDA": 1.88, "HSE06": 1.33, "methods_agree_on_the_sign": "yes"}, "the wurtzite phase's d33 with its plane clamped, in pm/V": {"r²SCAN+rVV10": 13.23, "r²SCAN": 11.47, "PBEsol": 17.9, "LDA": 21.5, "HSE06": 12.95, "methods_agree_on_the_sign": "yes"}, "the wurtzite phase's thickness coupling kt², in %": {"r²SCAN+rVV10": 21.6, "r²SCAN": 18.7, "PBEsol": 26.6, "LDA": 31.7, "HSE06": 21.3, "methods_agree_on_the_sign": "yes"}, "the wurtzite phase's C33, in GPa": {"r²SCAN+rVV10": -216, "r²SCAN": -208, "PBEsol": -212, "LDA": -235, "HSE06": -212, "methods_agree_on_the_sign": "yes"}}, "r²SCAN+rVV10_structure_of_the_wurtzite_phase": {"cell_A": [[9.924, 0.0, 0.0], [0.0, 11.459, 0.0], [0.0, 0.0, 9.953]], "fractional_positions": {"Al": "0.9984 0.0047 0.9989; 0.1651 0.2421 0.9985; 0.9931 0.0056 0.5071; 0.1522 0.2526 0.5073; 0.9948 0.1677 0.7551; 0.1575 0.4113 0.7541; 0.9945 0.6700 0.2603; 0.1577 0.9216 0.2566; 0.9911 0.4957 0.5118; 0.9950 0.6682 0.7460; 0.1598 0.9210 0.7509; 0.3335 0.1711 0.2620; 0.5039 0.4100 0.2632; 0.5112 0.2477 0.5055; 0.5029 0.7511 0.0026; 0.5097 0.9215 0.2558; 0.5051 0.9130 0.7507; 0.8343 0.2507 0.9951; 0.6762 0.0015 0.5093; 0.8346 0.2496 0.5123; 0.6753 0.1643 0.7512; 0.8317 0.4153 0.7521; 0.6630 0.4959 0.9993; 0.8377 0.9129 0.2581; 0.6799 0.4998 0.5071; 0.8325 0.7476 0.5069; 0.6731 0.6674 0.7572; 0.8401 0.9187 0.7465", "Sc": "0.0011 0.1606 0.2459; 0.1599 0.4119 0.2433; 0.9942 0.4980 0.9851; 0.1583 0.7585 0.0008; 0.1536 0.7559 0.4929; 0.3332 0.9995 0.0019; 0.5004 0.2517 0.9951; 0.3345 0.0020 0.4847; 0.3288 0.1643 0.7338; 0.5078 0.4176 0.7337; 0.3364 0.4962 0.9977; 0.3337 0.6716 0.2458; 0.3275 0.4919 0.4912; 0.5143 0.7525 0.4975; 0.3312 0.6723 0.7457; 0.6742 0.9970 0.9893; 0.6692 0.1630 0.2513; 0.8313 0.4181 0.2500; 0.8354 0.7543 0.9927; 0.6707 0.6648 0.2396", "N": "0.9964 0.9879 0.1898; 0.1782 0.2377 0.1894; 0.9931 0.1668 0.4564; 0.1428 0.4100 0.4517; 0.9991 0.0058 0.6964; 0.1465 0.2542 0.6962; 0.9982 0.1676 0.9494; 0.1648 0.4003 0.9482; 0.9968 0.5171 0.1928; 0.1528 0.7591 0.2186; 0.9836 0.6556 0.4534; 0.1474 0.9314 0.4435; 0.9967 0.4997 0.7078; 0.1500 0.7594 0.7050; 0.9996 0.6673 0.9325; 0.1551 0.9300 0.9411; 0.3356 0.0023 0.2238; 0.4907 0.2511 0.2094; 0.3307 0.1866 0.4601; 0.5206 0.4107 0.4605; 0.3343 0.9823 0.6991; 0.5160 0.2396 0.6966; 0.3242 0.1690 0.9406; 0.5094 0.4213 0.9386; 0.3442 0.4914 0.2192; 0.5030 0.7660 0.1971; 0.3337 0.6702 0.4595; 0.5212 0.9270 0.4448; 0.3165 0.4934 0.7047; 0.5182 0.7520 0.7041; 0.3393 0.6742 0.9637; 0.5021 0.9054 0.9401; 0.6752 0.9880 0.1996; 0.8357 0.2506 0.1843; 0.6749 0.1645 0.4613; 0.8340 0.4106 0.4618; 0.6720 0.9988 0.7037; 0.8341 0.2503 0.7033; 0.6782 0.1705 0.9430; 0.8175 0.4099 0.9436; 0.6517 0.4894 0.1897; 0.8458 0.7566 0.2018; 0.6834 0.6570 0.4478; 0.8358 0.9151 0.4540; 0.6853 0.5105 0.6963; 0.8327 0.7529 0.7017; 0.6580 0.6592 0.9535; 0.8506 0.9239 0.9332"}}, "notes_on_the_results": {"doubts": ["The wurtzite phase's softest strain has a modulus of 67 GPa in r²SCAN+rVV10, 74 GPa in r²SCAN, 45 GPa in PBEsol, 35 GPa in LDA and 68 GPa in HSE06, so the constants d that involve it are uncertain.", "The methods disagree widely on the wurtzite phase's d33 with its plane clamped, in pm/V: from 15.28 to 25.93."]}, "run_times": ["one phase's search with PET-MAD, and its r²SCAN+rVV10 relaxations in our DFT code (96 atoms): 173 s on 4 vCPUs (AMD EPYC).", "one phase's search with PET-MAD, and its r²SCAN+rVV10 relaxations in our DFT code (96 atoms): 137 s on 8 vCPUs (AMD EPYC).", "r²SCAN+rVV10 relaxations and responses to fields and strains, for 1 phase, in our DFT code (96 atoms): 1,049 s on 8 vCPUs (AMD EPYC).", "the phases relaxed again in r²SCAN, in our DFT code, with steps from PET-MAD (96 atoms): 48 s on 4 vCPUs (AMD EPYC).", "r²SCAN relaxations and responses to fields and strains, for 1 phase, in our DFT code (96 atoms): 665 s on 8 vCPUs (AMD EPYC).", "the phases relaxed again in PBEsol, in our DFT code, with steps from PET-MAD (96 atoms): 48 s on 4 vCPUs (AMD EPYC).", "PBEsol relaxations and responses to fields and strains, for 1 phase, in our DFT code (96 atoms): 449 s on 8 vCPUs (AMD EPYC).", "the phases relaxed again in LDA, in our DFT code, with steps from PET-MAD (96 atoms): 54 s on 4 vCPUs (AMD EPYC).", "LDA relaxations and responses to fields and strains, for 1 phase, in our DFT code (96 atoms): 430 s on 8 vCPUs (AMD EPYC).", "HSE06 relaxations and responses to fields and strains, for 1 phase, in our DFT code (96 atoms): 139 s on one H200."]}